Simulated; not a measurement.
{"formula": "Li2Ca3Br8", "space_group": "Cmce", "property": "refractive index and optical absorption", "method": {"name": "r²SCAN+rVV10 by independent particles, moved to HSE06's gap, without excitons, local fields, phonons or spin–orbit coupling", "program": "dft", "known_error": "In our tests on 54 crystals with direct gaps over 1.2 eV, it missed the refractive index measured below the gap by 3% on average, while Abbe numbers were about a quarter too high, and absorption near the edge was often only half the measured."}, "notes": ["The onsets rest on HSE06's gap, which is too narrow in such halides, and leave out excitons, which lower a real edge and so take back part of that error. In our tests on five, that gap lay from 1.5 eV under the measured edge of absorption to 0.3 above it.", "The remaining notes are on the crystal's structure and ground state.", "The gap of a halide in r²SCAN+rVV10 is typically 25 to 35% too narrow, by our tests."], "caution": "Some of these results are doubtful; see the notes after them.", "values": {"refractive_index_at_long_wavelengths": 1.74, "electronic_permittivity": 3.04, "refractive_index_at_589_nm": 1.77, "refractive_index_at_589_nm_by_polarisation": {"along a": 1.78, "along b": 1.77, "along c": 1.77}, "birefringence_at_long_wavelengths": 0.01, "birefringence_at_589_nm": 0.011, "abbe_number": 36, "onset_of_direct_absorption_at_1_per_μm_eV": 6.05, "onset_above_band_gap_eV": 0.25, "onset_of_direct_absorption_at_10_per_μm_eV": 6.51, "direct_absorption_at_589_nm_per_μm": 0, "efficiency_of_an_ideal_solar_cell_0.5_μm_thick_by_direct_absorption_percent": 0.0}, "structure": {"cell": {"a": 8.433, "b": 15.928, "c": 11.56}, "sites": [["Li", "8f", 0, 0.1189, 0.3931], ["Ca", "4a", 0, 0, 0], ["Ca", "8e", 0.25, 0.3545, 0.25], ["Br", "8f", 0, 0.0138, 0.7486], ["Br", "8f", 0, 0.2356, 0.2458], ["Br", "16g", 0.2441, 0.1255, 0.9964]], "relaxed_in": "r²SCAN+rVV10", "starting_structure": "a calculated one from the Alexandria database"}, "ground_state": {"method": "r²SCAN+rVV10", "program": "dft", "energy_above_hull_meV_per_atom": 21, "magnetic_order": "none"}, "notes_on_the_results": {"notes": ["Every transition is moved up by 0.72 eV, which makes the least direct gap 5.80 eV, as in HSE06. That is also its band gap.", "The transition across r²SCAN+rVV10's least direct gap, at Γ, is weak: its Kane energy 2|p|²/m is 0.05 eV, as a mean over polarisations (0.00 along a, 0.14 along b and 0.00 along c). The first transition at that point whose mean Kane energy is 1 eV or more lies 0.15 eV higher.", "Some polarisation reaches 1 per μm at 5.97 eV, and at 6.31 eV all of them do, a spread of 0.34 eV. By axis, it is first reached at 6.31 eV along a, 5.97 eV along b and 6.11 eV along c.", "Up to 13 eV, the mean ε₂, smoothed by 0.1 eV, has peaks of 4.5 at 7.3 eV and 5.5 at 8.8 eV.", "Spin–orbit coupling, which is left out, narrows the band gap by 0.08 eV, and may move the onsets by as much."]}, "run_times": {"this_property": ["HSE06 single point with band energies (26 atoms, 12 k-points, bands at 3 k-points): 17 s on 32 vCPUs (Intel Xeon).", "r²SCAN+rVV10 single point with independent-particle optics (26 atoms, 24 k-points, 12-point k-mesh for the optics, 258 bands, k·p interpolation between the k-points): 5.7 min on 4 vCPUs (Intel Xeon).", "r²SCAN+rVV10 single point with independent-particle optics (26 atoms, 24 k-points, 1 k-point for the optics, 105 empty bands): 28 s on 16 vCPUs (Intel Xeon).", "Together these used 39 vCPU-minutes."]}}